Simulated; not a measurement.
{"formula": "Ni6Cu3Zn", "space_group": "Cm", "property": "relaxed structure and formation energy", "method": {"name": "r²SCAN", "program": "dft", "known_error": "On magnetic metals in our tests, it missed measured formation enthalpies by 0.08 eV per atom and volumes by 2% on average. Its competing phases and elements may have used any of our builds. Put on one zero, their energies agreed within 0.13 meV per atom in nine of ten, but about one magnetic run in fifty ended in another state."}, "notes": ["A learned potential took the relaxation's first steps, and DFT finished it. No distortion of lower symmetry was looked for, except any that an order of spins or orbitals brings, so the crystal may be unstable against one.", "The hull is built from a list of measured and predicted phases of these elements, in the same method. Most of those were relaxed by a learned potential and then loosely by DFT, which in a few left the potential's cell as it was.", "In our tests the cohesive energies of 22 transition metals missed by 0.4 eV per atom on average, and a compound carries its elements' errors in proportion.", "The states at the Fermi level are averaged over about 0.1 eV.", "A label such as Ni1 counts that element's sites, in the structure's order.", "The formation energy is relative to ferromagnetic fcc Ni, fcc Cu and hcp Zn.", "Our list of phases has no other structure of this formula, so none was compared.", "r²SCAN can give a metal moments that are too large, or that the real one lacks, and can choose the wrong order."], "values": {"formation_energy_eV_per_atom": 0.047, "energy_above_hull_meV_per_atom": 97, "cohesive_energy_eV_per_atom": 4.06, "band_gap_eV": 0.0, "states_at_fermi_level_per_eV_per_atom": 0.82, "unenhanced_sommerfeld_coefficient_mJ_per_K2_per_mol_of_atoms": 1.94, "density_g_per_cm3": 9.08, "volume_Å3_per_atom": 11.13, "magnetic_order": "ferromagnetic", "kind_of_order_is_decided_in_this_method": true, "net_moment_μB_per_formula_unit": 2.9, "dimensions_of_bonding": 3, "is_polar": true, "nearest_neighbours_Å": {"Cu–Cu": 2.4, "Ni–Cu": 2.41, "Ni–Ni": 2.43, "Cu–Zn": 2.44}, "neighbours": {"Ni1 and Ni3": "6 Ni at 2.43 to 2.48 Å, 4 Cu at 2.47 to 2.55 Å and 2 Zn at 2.49 to 2.56 Å [anticuboctahedron]", "Ni2": "8 Ni (3 at 2.43, 2 at 2.46 and 3 at 2.48 Å), 2 Cu at 2.51 Å and 2 Zn at 2.52 Å [cuboctahedron]", "Ni4": "8 Ni at 2.46 to 2.52 Å, 1 Zn at 2.47 Å and 3 Cu (2 at 2.47 and 1 at 2.52 Å) [cuboctahedron]", "Ni5": "7 Ni (3 at 2.43, 2 at 2.44 and 2 at 2.48 Å) and 4 Cu (1 at 2.44 and 3 at 2.49 Å)", "Ni6": "4 Cu (1 at 2.41, 2 at 2.54 and 1 at 2.57 Å), 5 Ni (1 at 2.43, 2 at 2.48 and 2 at 2.52 Å) and 2 Zn at 2.55 Å", "Cu1": "1 Zn at 2.44 Å, 4 Cu at 2.48 Å and 7 Ni (2 at 2.49, 3 at 2.52 and 2 at 2.54 Å) [anticuboctahedron]", "Cu2": "3 Cu (1 at 2.40 and 2 at 2.48 Å) and 8 Ni at 2.44 to 2.57 Å", "Cu3": "5 Cu (1 at 2.40 and 4 at 2.48 Å) and 6 Ni (1 at 2.41, 4 at 2.47 and 1 at 2.49 Å)", "Zn": "1 Cu at 2.44 Å, 9 Ni at 2.47 to 2.56 Å and 2 Zn at 2.48 Å [anticuboctahedron]"}, "lowest_mixture_of_other_formulas": [{"formula": "Ni", "share_of_atoms": 0.5}, {"formula": "Cu", "share_of_atoms": 0.3}, {"formula": "NiZn", "space_group": "P4/mmm", "share_of_atoms": 0.2, "formation_energy_eV_per_atom": -0.254, "structure_is_from": "the Materials Project"}], "energy_above_that_mixture_meV_per_atom": 97}, "structure": {"cell": {"a": 15.072, "b": 2.479, "c": 6.301, "beta": 109.08}, "sites": [["Ni", "2a", 0, 0, 0], ["Ni", "2a", 0.0622, 0, 0.4072], ["Ni", "2a", 0.125, 0, 0.8233], ["Ni", "2a", 0.4166, 0, 0.2164], ["Ni", "2a", 0.7037, 0, 0.6021], ["Ni", "2a", 0.8253, 0, 0.4258], ["Cu", "2a", 0.3511, 0, 0.7937], ["Cu", "2a", 0.6502, 0, 0.1926], ["Cu", "2a", 0.7708, 0, 0.0203], ["Zn", "2a", 0.4773, 0, 0.6305]], "relaxed_in": "r²SCAN", "before_relaxation": {"source": "a calculated one from the Alexandria database", "space_group": "Cm", "cell": {"a": 15.274, "b": 2.503, "c": 6.378, "beta": 109.11}, "sites": [["Ni", "2a", 0, 0, 0], ["Ni", "2a", 0.0623, 0, 0.4081], ["Ni", "2a", 0.1253, 0, 0.8261], ["Ni", "2a", 0.4164, 0, 0.2168], ["Ni", "2a", 0.7042, 0, 0.6033], ["Ni", "2a", 0.8259, 0, 0.4273], ["Cu", "2a", 0.3514, 0, 0.7949], ["Cu", "2a", 0.6503, 0, 0.1948], ["Cu", "2a", 0.7708, 0, 0.0213], ["Zn", "2a", 0.4779, 0, 0.6308]]}}, "run_times": {"relaxation_and_ground_state": ["The learned potential PET-OMat, first guess at the structure, which DFT may not use (10 atoms): 9 s on 4 vCPUs (AMD EPYC).", "r²SCAN single point, 2 runs (10 atoms): 17 s (320 k-points, light settings) and 55 s (80 k-points, spin-polarised) on 4 vCPUs.", "r²SCAN single point, 13 runs (10 atoms): from 13 s (320 k-points, spin-polarised, light settings) to 1.8 min (882 k-points, spin-polarised) on 16 vCPUs, summing to 6.1 min.", "r²SCAN relaxation, 2 runs (10 atoms, 405 k-points, 5 steps): 24 s and 1.9 min (spin-polarised) on 16 vCPUs (Intel Xeon).", "r²SCAN single point (10 atoms, 320 k-points, spin-polarised, light settings): 3.7 min on 16 vCPUs (Intel Xeon).", "r²SCAN single point with band energies, 2 runs (10 atoms, 882 k-points, bands at 297 k-points, spin-polarised): 58 to 96 s each on 16 vCPUs.", "Together these used 4.0 vCPU-hours."]}}